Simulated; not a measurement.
{"formula": "Cs(HF)(H2PO4)", "space_group": "Pbca", "property": "relaxed structure and formation energy", "method": {"name": "r²SCAN", "program": "dft", "known_error": "On oxides and halides in our tests, it missed measured formation enthalpies by 0.07 eV per atom and volumes by 1% on average. Its competing phases and elements may have used any of our builds. Put on one zero, their energies agreed within 0.13 meV per atom in nine of ten, but about one magnetic run in fifty ended in another state."}, "notes": ["The hull is built from a list of measured and predicted phases of these elements, in the same method. Most of those were relaxed by a learned potential and then loosely by DFT, which in a few left the potential's cell as it was.", "The formation energy leaves out zero-point energy, which matters with so much hydrogen.", "A label such as H1 counts that element's sites, in the structure's order.", "Our list of phases has no other structure of this formula, so none was compared.", "The gap in r²SCAN is typically 20 to 30% too narrow, by our tests."], "values": {"formation_energy_eV_per_atom": -1.932, "energy_above_hull_meV_per_atom": 0, "cohesive_energy_eV_per_atom": 4.26, "band_gap_eV": 6.38, "gap_is_direct": false, "least_direct_gap_eV": 6.4, "density_g_per_cm3": 3.0, "volume_Å3_per_atom": 13.81, "magnetic_order": "none", "dimensions_of_bonding": 3, "is_polar": false, "nearest_neighbours_Å": {"H–O": 1.01, "H–F": 1.03, "P–O": 1.51, "Cs–F": 3.02}, "neighbours": {"Cs": "3 F (1 at 3.02, 1 at 3.09 and 1 at 3.25 Å) and 7 O at 3.09 to 3.84 Å [2 more O at 3.96 to 4.03 Å]", "H1 and H3": "1 O at 1.01 Å, facing 1 O at 1.55 Å (O–H···O 175 to 178°)", "H2": "1 F at 1.03 Å and 1 O at 1.34 Å", "P": "4 O (2 at 1.51, 1 at 1.57 and 1 at 1.58 Å)", "O1": "1 H at 1.34 Å, 1 P at 1.51 Å and 2 Cs at 3.09 and 3.49 Å", "O2": "1 H at 1.01 Å, 1 P at 1.57 Å and 2 Cs at 3.25 and 3.31 Å", "O3": "1 H at 1.01 Å, 1 P at 1.58 Å and 2 Cs at 3.22 and 3.84 Å", "O4": "1 P at 1.51 Å and 1 Cs at 3.35 Å", "F": "1 H at 1.03 Å and 3 Cs (1 at 3.02, 1 at 3.09 and 1 at 3.25 Å)"}, "shortest_distances_of_other_pairs_Å": {"Cs–P": 3.95}, "lowest_mixture_of_other_formulas": [{"formula": "Cs(H3PO4)(H2PO4)", "space_group": "P2_1/c", "share_of_atoms": 0.533, "formation_energy_eV_per_atom": -1.805, "structure_is_from": "the Materials Project"}, {"formula": "CsH2PO4", "space_group": "P2_1", "share_of_atoms": 0.267, "formation_energy_eV_per_atom": -1.963, "structure_is_from": "the Materials Project"}, {"formula": "CsH2F3", "space_group": "P2_12_12_1", "share_of_atoms": 0.2, "formation_energy_eV_per_atom": -2.204, "structure_is_from": "the Materials Project"}], "energy_above_that_mixture_meV_per_atom": -5}, "measured": ["Measured at an unlisted temperature: a = 7.859 Å, b = 9.515 Å and c = 14.744 Å (Troyanov et al., Zeitschrift für anorganische und allgemeine Chemie 627, 1687, 2001; COD 1535610). The relaxed volume is 0.2% larger. In the measured cell, the relaxed fractional coordinates put every atom but H within 0.07 Å of its measured place, and every H within 0.33 Å. A measured place of H is often rough, above all where it was found with X-rays, which hardly see H and put it too near the atom that it is bonded to.", "Measured: volume 13.78 Å³/atom (diffraction)."], "structure": {"cell": {"a": 7.887, "b": 9.505, "c": 14.742}, "sites": [["Cs", "8c", 0.2019, 0.0723, 0.1659], ["H", "8c", 0.0152, 0.6598, 0.9614], ["H", "8c", 0.0545, 0.2003, 0.8012], ["H", "8c", 0.2183, 0.4862, 0.4275], ["P", "8c", 0.1907, 0.2023, 0.4405], ["O", "8c", 0.051, 0.2085, 0.3701], ["O", "8c", 0.1129, 0.1552, 0.534], ["O", "8c", 0.1744, 0.5852, 0.4177], ["O", "8c", 0.2109, 0.6619, 0.9513], ["F", "8c", 0.0497, 0.1354, 0.7453]], "relaxed_in": "r²SCAN", "before_relaxation": {"source": "a measured one from the Crystallography Open Database", "space_group": "Pbca", "cell": {"a": 7.859, "b": 9.515, "c": 14.744}, "sites": [["Cs", "8c", 0.203, 0.0698, 0.163], ["H", "8c", 0.0017, 0.6591, 0.962], ["H", "8c", 0.0388, 0.1876, 0.7822], ["H", "8c", 0.2117, 0.516, 0.4169], ["P", "8c", 0.1892, 0.2027, 0.4381], ["O", "8c", 0.0493, 0.2106, 0.3687], ["O", "8c", 0.114, 0.1549, 0.5313], ["O", "8c", 0.1773, 0.587, 0.4137], ["O", "8c", 0.2114, 0.6622, 0.9495], ["F", "8c", 0.0447, 0.1363, 0.7417]]}}, "notes_on_the_results": {"notes": ["DFT reaches this structure both by itself and after a learned potential has taken the relaxation's first steps. No distortion of lower symmetry was looked for, except any that an order of spins or orbitals brings, so the crystal may be unstable against one.", "The formation energy is relative to bcc Cs, H₂ molecules, black P (measured enthalpies usually start from red P or else from white P, which lies higher), O₂ molecules and F₂ molecules.", "The relaxed crystal is itself among the listed phases, one from the Materials Project, and the Materials Project or the COD lists a sample in its space group.", "No moments survive from a start with parallel spins.", "The band gap is indirect, from a point near k = (0.33, 0, 0) to Γ. At their nearest, the two edges' k-points lie 0.27 Å⁻¹ apart. The least direct gap lies at Γ. Here k is in the reciprocal axes of the conventional cell."]}, "run_times": {"relaxation_and_ground_state": ["The learned potential PET-MAD, first guess at the structure, which DFT may not use (80 atoms): 22 s on 4 vCPUs (Intel Xeon).", "r²SCAN single point, 3 runs (80 atoms): from 20 s (36 k-points) to 23 s (12 k-points, spin-polarised) on 16 vCPUs (AMD EPYC), summing to 64 s.", "r²SCAN relaxation, 2 runs (80 atoms): 34 s (12 k-points, 10 steps) and 39 s (8 k-points, 11 steps) on 16 vCPUs (AMD EPYC).", "r²SCAN single point with band energies, 2 runs (80 atoms, 12 k-points): 18 s (bands at 11 k-points) and 31 s (bands at 29 k-points) on 16 vCPUs (AMD EPYC).", "Together these used 51 vCPU-minutes."]}}